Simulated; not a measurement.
{"title": "On NiCl₂(10-14), one Ni atom takes 2 OH in exchange for the surface's halide", "sort": "ligand exchange", "process": "A model of a step in thermal atomic layer etching. Materials and reagents are varied systematically, so this pair needn't be a known or workable etch.", "surface": "NiCl₂(10-14). The reacting atom is one of the top Ni atoms, chosen for its low coordination. It starts with 5 Cl as neighbours, of which no Cl is terminal.", "notation": "Each energy is that of its equation's right side less the left, so it's negative where energy is released. What isn't in square brackets is a gas.", "series": [{"series": "On chlorides, heavier halides and chlorinated surfaces, a metal atom takes 2 OH in exchange for the surface's halide", "what_changes": "the surface", "here": "NiCl₂(10-14)"}, {"series": "On the (10-14) face of a dichloride of the CdCl₂ type, a metal atom takes 2 OH in exchange for the surface's halide", "what_changes": "the compound", "here": "NiCl₂"}, {"series": "On NiCl₂(10-14), one Ni atom takes 2 of an anionic ligand in exchange for the surface's halide", "what_changes": "the ligand", "here": "OH"}, {"series": "On NiCl₂(10-14), one Ni atom takes one OH after another", "what_changes": "their number", "here": 2}, {"series": "On chlorides, heavier halides and chlorinated surfaces, a metal atom takes as many OH as its valence", "what_changes": "the surface", "here": "NiCl₂(10-14)"}], "method": {"slab": "The slab was cut from the crystal, at r²SCAN+rVV10's lattice, as a stoichiometric and nonpolar one whose ending the learned potential PET-MAD chose. Both its sides were relaxed in r²SCAN+rVV10 before its lowest atoms were held. Its ions start in high spin, all parallel. The searches for lower electronic states keep that order, and no Hubbard U is used. For this record DFT relaxed all but the 18 held atoms of the slab's 72 (Ni₂₄Cl₄₈), in a periodic cell of 12.48 by 12.48 Å at 112° (1.44 nm²) that is 27.5 Å high.", "dft": "Plane-wave PAW DFT in our DFT code, with a cutoff of 570 eV (around which the plane waves fade out), the Γ point alone, Gaussian smearing of 0.02 eV and a dipole correction. Each gas is one molecule in a box, at the same cutoff. Structures were converged on r²SCAN+rVV10's own forces, to 0.03 eV/Å unless a doubt says otherwise, by our optimiser, in which a learned potential only chooses the next point. Each energy is then a single point with a search for lower electronic states, magnetic ones included. The values in HSE06-D3(BJ), rev-vdW-DF2, RPBE and ωB97M-V are such single points on r²SCAN+rVV10's structures, and not those methods' own minima or saddles. RPBE has no dispersion term, so can put a state that dispersion binds, as it does a large adsorbed molecule, far too high.", "search": "Each changed surface was searched with the potential PET-MAD-S 1.6, learned from r²SCAN without spin, with D3(BJ) added, in 192 to 480 relaxations from random starts, short hot dynamics, ligands placed anew and hops of anions. That potential was shown Mg in place of Ni, and Zn for the reacting atom. The lowest forms were then annealed and ranked again by a second learned potential, for further starts. Only forms in which every ligand is whole and bonded to the reacting atom, and no other metal atom has moved by over 1.6 Å, were counted. Those counts include a deeper search, from new starts and with more moves of anions, for the surface with 2 OH on its Ni atom and 2 Cl fewer and the surface without its Ni atom and 2 Cl. The vacancy was also searched without the limit on moves, which gained 0.1 eV at most. Molecules' shapes and spins were searched with the learned potential OrbMol-v2. DFT relaxed the lowest one or few of each, and its own lowest is given. A lower form may exist.", "crystal": "The bulk crystal is NiCl₂ in the space group R-3m, relaxed in r²SCAN+rVV10, with a 7×7×7 mesh of k-points. It starts as a ferromagnet, and its largest moment in μB ends at 1.7 in HSE06-D3(BJ), 1.5 in RPBE, 1.4 in rev-vdW-DF2, 1.6 in r²SCAN+rVV10 and 1.7 in ωB97M-V."}, "known_errors": ["This sort missed our check against the temperatures at which chlorosilanes and TiCl₄ begin to etch fluoride powders, which tests only an order. Over 17 cases, the energy of an atom's whole removal from one flat face in r²SCAN+rVV10 put 28 of 38 like pairs (74%) in the measured order, where the mark was 75% and chance gives 50%. Those cases rest on seven slabs, and no other ligand or sort of surface was tested.", "A search with twice the effort and another seed led DFT to a form of one of the changed surfaces over 0.1 eV lower in 11 of 46 repeated cases (by up to 1.33 eV). Those repeats were made without any deeper search. On halides, slabs with 1.5 to 2.1 times the atoms changed 12 cases' energies by 0.076 eV on average (2.1% of their mean size), and by at most 0.22. VASP, on the same structures and where it found the same total moments, changed 26 cases' energies by 0.035 eV on average (1.3% of their mean size), and by at most 0.18. A finer k-mesh changed 24 cases' energies by 0.007 eV on average (0.2% of their mean size), and by at most 0.08.", "With two or more ligands on the atom, one search alone can miss a far lower form. ", "Molecules and crystals passed our check of the changes between like cases, against measured or tabulated enthalpies, which include the vibrations that these energies lack. r²SCAN+rVV10's mean errors, with their shares of the enthalpies' mean size, were 0.17 eV (5%) for 19 sublimations of halides, 0.10 eV (9%) for 13 gaseous dimers and adducts, 0.31 eV (33%) for 9 gas reactions that each exchange two to four F for Cl (half of it from InF₃ alone) and 0.33 eV (35%) for 4 reactions that form gaseous acetylacetonates. In the first two groups its values mostly lie above the enthalpies. On r²SCAN+rVV10's structures the four shares were 4, 8, 50 and 52% in HSE06-D3(BJ); 11, 10, 39 and 46% in rev-vdW-DF2; 43, 42, 41 and 53% in RPBE; 4, 5, 35 and 24% in ωB97M-V.", "Energies are electronic ones, extrapolated to no smearing, with no zero-point, thermal or entropy terms and no spin–orbit coupling. They hold for this slab and coverage, and the slab's size wasn't varied for this case.", "These are differences between minima. No barrier was calculated, nor any decomposition of the ligands, and each gas is the one written molecule, though some would condense or form larger ones."], "values": [{"quantity": "energy to take up the last ligand from its acid", "definition": "[the surface with 1 OH on its Ni atom and 1 Cl fewer] + H₂O → [the surface with 2 OH on its Ni atom and 2 Cl fewer] + HCl", "eV": {"r²SCAN+rVV10": 0.39, "HSE06-D3(BJ)": 0.48, "rev-vdW-DF2": 0.5, "RPBE": 0.38, "ωB97M-V": 0.35}, "agreement": "The 4 methods with dispersion agree on the sign, and span 0.15 eV, or 38% of r²SCAN+rVV10's value. RPBE, without dispersion, has the same sign as r²SCAN+rVV10."}, {"quantity": "energy for the atom to leave with its ligands", "definition": "[the surface with 2 OH on its Ni atom and 2 Cl fewer] → [the surface without its Ni atom and 2 Cl] + Ni(OH)₂", "eV": {"r²SCAN+rVV10": 4.4, "HSE06-D3(BJ)": 4.18, "rev-vdW-DF2": 3.28, "RPBE": 2.2, "ωB97M-V": 4.57}, "agreement": "The 4 methods with dispersion agree on the sign, and span 1.29 eV, or 29% of r²SCAN+rVV10's value. RPBE, without dispersion, has the same sign as r²SCAN+rVV10."}, {"quantity": "energy for the atom to leave as its plain halide", "definition": "[the starting surface] → [the surface without its Ni atom and 2 Cl] + NiCl₂", "eV": {"r²SCAN+rVV10": 3.42, "HSE06-D3(BJ)": 3.31, "rev-vdW-DF2": 2.75, "RPBE": 1.39, "ωB97M-V": 3.47}, "agreement": "The 4 methods with dispersion agree on the sign, and span 0.72 eV, or 21% of r²SCAN+rVV10's value. RPBE, without dispersion, has the same sign as r²SCAN+rVV10."}, {"quantity": "energy of the whole removal from this site", "definition": "[the starting surface] + 2 H₂O → [the surface without its Ni atom and 2 Cl] + Ni(OH)₂ + 2 HCl", "eV": {"r²SCAN+rVV10": 5.1, "HSE06-D3(BJ)": 5.07, "rev-vdW-DF2": 4.23, "RPBE": 2.94, "ωB97M-V": 5.18}, "agreement": "The 4 methods with dispersion agree on the sign, and span 0.95 eV, or 19% of r²SCAN+rVV10's value. RPBE, without dispersion, has the same sign as r²SCAN+rVV10."}, {"quantity": "energy of the whole removal from the bulk crystal", "definition": "[one Ni atom's share of the bulk crystal] + 2 H₂O → Ni(OH)₂ + 2 HCl", "eV": {"r²SCAN+rVV10": 4.29, "HSE06-D3(BJ)": 4.33, "rev-vdW-DF2": 3.51, "RPBE": 2.44, "ωB97M-V": 4.33}, "agreement": "The 4 methods with dispersion agree on the sign, and span 0.82 eV, or 19% of r²SCAN+rVV10's value. RPBE, without dispersion, has the same sign as r²SCAN+rVV10."}], "notes": ["With 1 OH, 1 OH lies under the surface, and no way there was calculated. So that state's energy isn't that of binding on top.", "With 2 OH, a form with a ligand on a neighbouring atom may lie lower.", "With 2 OH, 1 OH lies under the surface, and no way there was calculated. So that state's energy isn't that of binding on top.", "HSE06-D3(BJ)'s values are less sure, since the program warned of the surface with 2 OH on its Ni atom and 2 Cl fewer (dispersion reference change)."], "states": {"about": "All of these are r²SCAN+rVV10's, unless a key names another method. An atom's number is its place in the cell, and a bonded neighbour is any atom within about 1.3 times the sum of the covalent radii. Atoms' moments are Hirshfeld's. A slab's gap and edges are those of the whole thin slab at its k-points, surface states and underside included, so they aren't the material's own. Where a molecule has no bound empty level, its LUMO is a state of its box. The dipole is the whole cell's, and is positive where its positive end is on top. Numbers differ from state to state. Positions are those of the reacting atom, its ligands and their bonded neighbours, or of the atoms around a vacancy, with the vacuum along +z.", "each": [{"state": "the starting surface", "formula": "Ni₂₄Cl₄₈", "bonded_neighbours_Å": {"Ni23": "Cl61 2.30, Cl66 2.30, Cl48 2.32, Cl58 2.41, Cl57 2.41"}, "bonds_that_tie_it_to_the_surface_Å": {"Ni23": [2.3, 2.3, 2.32, 2.41, 2.41]}, "bader_charges_e": {"Ni23": 1.11}, "moments_muB": {"cell": 48.0, "Ni23": 1.62, "sizes on the other Ni": "1.59 to 1.62"}, "gap_eV": {"r²SCAN+rVV10": 1.77, "HSE06-D3(BJ)": 3.66}, "band_edges_from_the_vacuum_eV": {"r²SCAN+rVV10": {"highest_filled": -6.74, "lowest_empty": -4.97}, "HSE06-D3(BJ)": {"highest_filled": -7.54, "lowest_empty": -3.88}}, "dipole_e_Å": 0.0, "positions_Å": "Ni23 9.66 1.98 13.49; Cl48 9.74 2.10 11.17; Cl57 9.17 4.34 13.56; Cl58 12.03 2.41 13.56; Cl61 10.26 -0.20 13.86; Cl66 7.41 1.73 13.87"}, {"state": "the surface with 1 OH on its Ni atom and 1 Cl fewer", "formula": "Ni₂₄HOCl₄₇", "other_starts_relaxed_by_dft_lie_higher_by_eV": [0.0, 0.11, 0.11, 0.28], "bonded_neighbours_Å": {"Ni23": "O72 2.01, Cl60 2.31, Cl65 2.31, Cl56 2.40, Cl57 2.40"}, "bonds_that_tie_it_to_the_surface_Å": {"Ni23": [2.31, 2.31, 2.4, 2.4]}, "ligands'_bonds_to_metal_atoms_Å": ["OH: O72–Ni16 2.07, O72–Ni19 2.07, O72–Ni23 2.01"], "rise_from_its_starting_place_Å": -0.18, "bader_charges_e": {"Ni23": 1.16, "O72": -1.19, "sum over the ligands": -0.6}, "moments_muB": {"cell": 48.0, "Ni23": 1.64, "O72": 0.17, "sizes on the other Ni": "1.59 to 1.62"}, "gap_eV": {"r²SCAN+rVV10": 1.69, "HSE06-D3(BJ)": 3.57}, "dipole_e_Å": -0.04}, {"state": "the surface with 2 OH on its Ni atom and 2 Cl fewer", "formula": "Ni₂₄H₂O₂Cl₄₆", "other_starts_relaxed_by_dft_lie_higher_by_eV": [0.0, 0.0, 0.2, 0.2], "bonded_neighbours_Å": {"Ni23": "O71 2.01, O73 2.08, Cl64 2.29, Cl59 2.34, Cl56 2.41"}, "bonds_that_tie_it_to_the_surface_Å": {"Ni23": [2.29, 2.34, 2.41]}, "ligands'_bonds_to_metal_atoms_Å": ["OH: O71–Ni16 2.07, O71–Ni19 2.06, O71–Ni23 2.01", "OH: O73–Ni16 2.03, O73–Ni22 2.09, O73–Ni23 2.08"], "rise_from_its_starting_place_Å": -0.24, "bader_charges_e": {"Ni23": 1.2, "O71": -1.19, "O73": -1.21, "sum over the ligands": -1.21}, "moments_muB": {"cell": 48.0, "Ni23": 1.66, "O71": 0.18, "sizes on the other Ni": "1.59 to 1.64"}, "gap_eV": {"r²SCAN+rVV10": 1.66, "HSE06-D3(BJ)": 3.58}, "band_edges_from_the_vacuum_eV": {"r²SCAN+rVV10": {"highest_filled": -6.62, "lowest_empty": -4.95}, "HSE06-D3(BJ)": {"highest_filled": -7.44, "lowest_empty": -3.87}}, "dipole_e_Å": 0.04, "positions_Å": "Ni16 9.25 4.32 11.14; Ni19 12.01 2.55 11.15; Ni22 6.93 3.91 13.37; Ni23 9.64 2.10 13.24; Cl56 12.00 2.50 13.55; Cl59 10.24 -0.12 13.67; Cl64 7.43 1.71 13.69; O71 9.97 2.39 11.28; H72 9.58 1.72 10.70; O73 8.99 4.07 13.14; H74 9.46 4.75 13.65"}, {"state": "H₂O", "formula": "H₂O", "bonded_neighbours_Å": {"H1": "O2 0.96"}, "bader_charges_e": {"H1": 0.57, "O2": -1.14}}, {"state": "HCl", "formula": "HCl", "bonded_neighbours_Å": {"H1": "Cl2 1.28"}, "bader_charges_e": {"H1": 0.29, "Cl2": -0.29}}, {"state": "the surface without its Ni atom and 2 Cl", "formula": "Ni₂₃Cl₄₆", "other_starts_relaxed_by_dft_lie_higher_by_eV": [0.0, 1.11], "bonded_neighbours_Å": {"Cl47": "Ni19 2.32, Ni16 2.32", "Cl57": "Ni23 2.20, Ni19 2.41", "Cl56": "Ni22 2.20, Ni16 2.41", "Ni23": "Cl57 2.20, Cl59 2.24, Cl60 2.29, Cl58 2.30", "Ni22": "Cl56 2.20, Cl63 2.24, Cl54 2.29, Cl45 2.29", "Cl59": "Ni23 2.24, Ni17 2.34", "Ni21": "Cl52 2.36, Cl53 2.37, Cl55 2.38, Cl58 2.40, Cl33 2.40, Cl60 2.44", "Ni17": "Cl61 2.29, Cl33 2.32, Cl59 2.34, Cl48 2.39, Cl60 2.41"}, "moments_muB": {"cell": 46.0, "sizes on the other Ni": "1.59 to 1.64"}, "gap_eV": {"r²SCAN+rVV10": 1.41, "HSE06-D3(BJ)": 3.27}, "dipole_e_Å": 0.2, "positions_Å": "Ni17 15.47 -1.84 13.50; Ni21 15.00 0.59 11.11; Ni22 6.77 4.25 13.47; Ni23 12.85 0.17 13.47; Cl47 9.73 2.09 11.12; Cl56 8.97 4.28 13.61; Cl57 12.05 2.21 13.61; Cl59 13.18 -2.00 13.97"}, {"state": "Ni(OH)₂", "formula": "NiH₂O₂", "other_starts_relaxed_by_dft_lie_higher_by_eV": [0.56, 0.58], "bonded_neighbours_Å": {"Ni1": "O4 1.72, O2 1.72"}, "bader_charges_e": {"Ni1": 1.08, "O2": -1.13, "O4": -1.13}, "moments_muB": {"molecule": 2.0, "Ni1": 1.51, "O2": 0.23, "O4": 0.23}, "homo_lumo_gap_eV": {"r²SCAN+rVV10": 2.33, "HSE06-D3(BJ)": 4.67}, "positions_Å": "Ni1 7.81 7.53 8.38; O2 6.43 8.53 8.57; H3 6.43 9.48 8.63; O4 9.27 6.72 7.98; H5 9.63 6.58 7.10"}, {"state": "NiCl₂", "formula": "NiCl₂", "bonded_neighbours_Å": {"Ni1": "Cl3 2.04, Cl2 2.04"}, "bader_charges_e": {"Ni1": 0.99, "Cl3": -0.49}, "moments_muB": {"molecule": 2.0, "Ni1": 1.55, "Cl2": 0.22, "Cl3": 0.22}}]}, "run_times": ["r²SCAN+rVV10 relaxation in our DFT code, with the learned potential PET-MAD choosing the steps, 18 runs (69 to 74 atoms): 149 to 561 s each on 16 vCPUs (AMD EPYC).", "r²SCAN+rVV10 single point in our DFT code, with a search for lower electronic states, 17 runs (69 to 74 atoms): 85 to 208 s each on 16 vCPUs (AMD EPYC).", "search for low forms with the learned potential PET-MAD and D3(BJ), 5 runs (69 to 74 atoms): 633 to 1,299 s each on 16 vCPUs (AMD EPYC, Intel Xeon).", "search for low forms with the learned potential PET-MAD and D3(BJ), 3 runs (69 to 72 atoms): 618 to 865 s each on 32 vCPUs (AMD EPYC, Intel Xeon).", "rev-vdW-DF2 single point in our DFT code, with a search for lower electronic states, 5 runs (69 to 74 atoms): 50 to 119 s each on 16 vCPUs (AMD EPYC).", "RPBE single point in our DFT code, with a search for lower electronic states, 5 runs (69 to 74 atoms): 36 to 64 s each on 16 vCPUs (AMD EPYC).", "HSE06-D3(BJ) single point in our DFT code, with a search for lower electronic states, 5 runs (69 to 74 atoms): 20 to 25 s each on one H200.", "ωB97M-V single point in our DFT code, with a search for lower electronic states, 5 runs (69 to 74 atoms): 45 to 63 s each on one H200.", "anneals by molecular dynamics, and relaxations with a learned potential, and not DFT, 4 runs (69 to 74 atoms): 82 to 121 s each on one shared H100.", "search for a molecule's low forms with the learned potential OrbMol-v2, 4 runs (2 to 5 atoms): 8 to 33 s each on 8 vCPUs (AMD EPYC).", "r²SCAN+rVV10 relaxation of a molecule in our DFT code, with the learned potential OrbMol-v2 choosing the steps, 6 runs (2 to 5 atoms): 13 to 274 s each on 16 vCPUs (AMD EPYC).", "r²SCAN+rVV10 single point of a molecule in our DFT code, with a search for lower electronic states, 6 runs (2 to 5 atoms): 32 to 161 s each on 8 vCPUs (AMD EPYC).", "rev-vdW-DF2 single point of a molecule in our DFT code, with a search for lower electronic states, 4 runs (2 to 5 atoms): 18 to 54 s each on 8 vCPUs (AMD EPYC).", "RPBE single point of a molecule in our DFT code, with a search for lower electronic states, 4 runs (2 to 5 atoms): 9 to 25 s each on 8 vCPUs (AMD EPYC).", "HSE06-D3(BJ) single point of a molecule in our DFT code, with a search for lower electronic states, 2 runs (2 to 3 atoms): 17 to 20 s each on 8 vCPUs (AMD EPYC).", "ωB97M-V single point of a molecule in our DFT code, with a search for lower electronic states, 2 runs (2 to 3 atoms): 60 to 66 s each on 8 vCPUs (AMD EPYC).", "HSE06-D3(BJ) single point of a molecule in our DFT code, with a search for lower electronic states, 2 runs (3 to 5 atoms): 13 to 14 s each on one H200.", "ωB97M-V single point of a molecule in our DFT code, with a search for lower electronic states, 2 runs (3 to 5 atoms): 22 to 27 s each on one H200.", "r²SCAN+rVV10 single point of the bulk crystal in our DFT code, with a search for lower electronic states (3 atoms): 4 s on 16 vCPUs (AMD EPYC).", "rev-vdW-DF2 single point of the bulk crystal in our DFT code, with a search for lower electronic states (3 atoms): 5 s on 16 vCPUs (AMD EPYC).", "RPBE single point of the bulk crystal in our DFT code, with a search for lower electronic states (3 atoms): 4 s on 16 vCPUs (AMD EPYC).", "HSE06-D3(BJ) single point of the bulk crystal in our DFT code, with a search for lower electronic states (3 atoms): 46 s on 16 vCPUs (AMD EPYC).", "ωB97M-V single point of the bulk crystal in our DFT code, with a search for lower electronic states (3 atoms): 14 s on one H200."]}